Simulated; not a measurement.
{"formula": "TaTe2", "space_group": "Pnma", "property": "plasma frequency and Fermi velocity", "method": {"name": "r²SCAN+rVV10", "program": "The DFT code and BoltzTraP2 26.3.1", "known_error": "In our tests on 28 metals, its plasma frequencies missed the measured ones by 13% in the median and were mostly too high, most of all in the magnets Fe and FeSn, at 1.7 and 2.6 times the measured."}, "notes": ["BoltzTraP2 interpolated the bands from 130 irreducible k-points. The sums over the Fermi surface are at 300 K, without spin–orbit coupling. The plasma frequency is Drude's, unscreened. All electrons are taken to have one mean free path λ, which isn't calculated. Correlations that make electrons heavier are left out."], "structure": {"cell": {"a": 6.677, "b": 3.559, "c": 13.511}, "sites": [["Ta", "4c", 0.1854, 0.25, 0.0044], ["Te", "4c", 0.0708, 0.25, 0.3948], ["Te", "4c", 0.4213, 0.25, 0.6534]], "relaxed_in": "r²SCAN+rVV10", "starting_structure": "a calculated one from the Open Quantum Materials Database"}, "values": {"plasma_frequency_eV": 2.57, "rms_fermi_velocity_1e5_m_per_s": 3.85, "resistivity_times_mean_free_path_1e-16_ohm_m2": 30.6, "lowest_plasma_frequency_eV": 1.57, "highest_plasma_frequency_eV": 3.85, "resistivity_times_mean_free_path_along_best_axis_1e-16_ohm_m2": 13.8, "resistivity_times_mean_free_path_along_worst_axis_1e-16_ohm_m2": 79.2}, "measured": ["Measured on TaTe2 (C2/m): plasma energy 2.83 eV (in the basal plane, 300 K, ab-plane reflectance)."], "ground_state": {"method": "r²SCAN+rVV10", "program": "dft", "energy_above_hull_meV_per_atom": 22, "magnetic_order": "none"}, "notes_on_the_results": {"notes": ["The plasma frequency is 3.85 eV along b, 1.57 along c and 1.57 along a, with a root mean square of 2.57. On their own k-mesh, these sums have 0.46 states per eV and atom at the Fermi level.", "The resistivity times λ is 13.8 × 10⁻¹⁶ Ω m² along b, 78.8 along c and 79.2 along a, with a harmonic mean of 30.6.", "The remaining notes are on the crystal's structure and ground state.", "The crystal's relaxation began in space group Pmn2_1 with 12 atoms in the primitive cell, and ended within 0.03 Å of the higher symmetry of space group Pnma.", "The crystal lies 22 meV per atom above another structure of this formula, one from the Materials Project in space group C2/m."]}, "run_times": {"this_property": ["r²SCAN+rVV10 single point with band energies, 3 runs (12 atoms, 144 k-points): from 18 s (bands at 56 k-points) to 63 s (bands at 320 k-points) on 16 vCPUs (AMD EPYC), summing to 1.8 min.", "BoltzTraP2, band interpolation and Boltzmann transport, 2 runs (12 atoms, 8 bands): 3 s (56 irreducible k-points) and 3 s (130 irreducible k-points) on 4 vCPUs (AMD EPYC).", "Together these used 29 vCPU-minutes."]}}